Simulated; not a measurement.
{"formula": "Ba3GaSe4Cl", "space_group": "Pnma", "property": "Bader charges", "method": {"name": "r²SCAN+rVV10, with Bader's analysis of the density", "program": "our DFT code", "known_error": "In our tests on over 100 crystals, our DFT code's and VASP's mean charges of an element differed by 0.01 e in the median, and by about 0.3 e at most, in perchlorates, where our DFT code's match a calculation with all the electrons."}, "notes": ["A Bader charge is not an oxidation state: in a salt it's usually smaller, and in an alloy it also counts how the atoms share the space.", "Our own script averages the atoms' charges, and gives any maximum of the density on a bond between two like atoms of a non-metal or metalloid to those atoms.", "The remaining notes are on the crystal's structure and ground state.", "The gap in r²SCAN+rVV10 is typically 20 to 30% too narrow, by our tests."], "values": {"mean_charges_e": {"Ba": 1.5, "Ga": 1.05, "Se": -1.17, "Cl": -0.85}, "mean_basin_volumes_Å3": {"Ba": 27.6, "Ga": 13.0, "Se": 36.0, "Cl": 33.6}}, "structure": {"cell": {"a": 12.721, "b": 9.872, "c": 8.709}, "sites": [["Ba", "4c", 0.0081, 0.25, 0.0824], ["Ba", "8d", 0.1699, 0.0191, 0.5771], ["Ga", "4c", 0.3902, 0.25, 0.8126], ["Se", "4c", 0.2055, 0.25, 0.8622], ["Se", "4c", 0.4935, 0.25, 0.0409], ["Se", "8d", 0.0763, 0.5428, 0.1876], ["Cl", "4c", 0.2697, 0.25, 0.3387]], "relaxed_in": "r²SCAN+rVV10", "starting_structure": "a measured one from the Crystallography Open Database"}, "ground_state": {"method": "r²SCAN+rVV10", "program": "our DFT code", "energy_above_hull_meV_per_atom": 0, "magnetic_order": "none"}, "run_times": {"this_property": ["Our DFT code, r²SCAN+rVV10 single point with Bader charges (36 atoms, 36 k-points): 49 s on 16 vCPUs (AMD EPYC)."]}}